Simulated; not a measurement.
{"property": "core-level binding energies and their shifts (XPS)", "surface": "W(110), with half a layer of O in threefold hollows (2×1)", "species": "MoO2Cl2 (dichlorodioxomolybdenum), after a reaction on the surface. It is split into ClMoO2 (bonded to the surface's W) and Cl (bonded to the surface's W). Within the adsorbate 1 Mo–Cl bond opened.", "structure_from": "r²SCAN+rVV10 in our DFT code relaxed it, after a search with a learned potential. That search was for the whole adsorbate and met this product on the way, so other products may lie lower, and the barrier to it wasn't calculated. In that functional it lies at -2.81 eV from the clean slab and the free adsorbate.", "series": ["Core levels of the products of the adsorption of compounds of Mo on W(110), with half a layer of O in threefold hollows (2×1), changing the ligands", "Core levels of the products of the adsorption of MoO2Cl2 on metals with adsorbed O, changing the metal, with its usual cover of O"], "slab": "The slab was cut from the bulk crystal, with 4 atomic layers. The lowest 2 are held at the bulk's places. Here its cell has 64 W, 10 O, Mo and 2 Cl in all, on 1.13 nm², which makes 0.88 of the added species per nm².", "definition": "A binding energy is the energy that takes one electron out of that atom's core shell, with the other electrons relaxed and the nuclei held, as in the main line of an X-ray photoelectron spectrum (XPS). It counts from the Fermi level. For a shift from a gas, the clean face's work function is added. A shift is this line less the other, so that a positive one is a higher binding energy. Its initial-state part is the change in the depth of the shell's Kohn–Sham level without a hole, and its final-state part is the rest, which is negative where the hole is better screened. Satellites, multiplets and vibrations are left out.", "method": "Plane-wave PAW DFT in VASP 6.6.1, in r²SCAN, RPBE and PBEsol, all on that one structure, with a cutoff of 450 eV, real-space projectors, Gaussian smearing of 0.15 eV, a Γ-centred 3×3 mesh, and the Coulomb kernel cut off across the vacuum. The PAW files are W_sv_GW, O, Mo_sv and Cl_GW. Each energy is the difference of two self-consistent total energies, with and without the hole (ΔSCF). The hole is spherical and has no spin, and the rest of the core is frozen. The runs have no spin. The electron goes to the Fermi level. Our own classical correction, for a charge and its mirror image with the calculated dipole, takes out the repulsion of the hole's periodic images. Charges are Bader's, from critic2, and count the hole's own. They're only a rough guide to a shift, since a hole makes its atom's basin swell, and the border between two atoms of one element moves easily. So a species' gain of Bader electrons overstates what the hole draws from the slab, most of all where its atom is bonded to the surface. A bond here is a distance within about 0.4 Å of the sum of two covalent radii.", "scale": "The calculation gives only differences, so each functional is made to match one measured line of each element, which no shift depends on: Mo 3d5/2 at 227.9 eV from the Fermi level in molybdenum (as given by the X-Ray Data Booklet); Cl 2p3/2 at 207.39 eV in HCl gas (as given by Beach, 1985); O 1s at 539.9 eV in H2O gas (as given by Ozaki et al., 2016); W 4f7/2 at 31.4 eV from the Fermi level in tungsten (as given by the X-Ray Data Booklet).", "known_errors": "Our lab check was on faces of metals, clean and with atoms or small molecules. r²SCAN missed 19 measured shifts of the substrate's own top atoms by 0.07 eV on average, or 20% of their mean size (RPBE by 0.06 eV and PBEsol by 0.06 eV), and by 0.1 at most, and had the right sign in 15 of the 15 of 0.2 eV or more. It missed 34 binding energies by 0.20 eV on average, or 0.05% (RPBE by 0.26 eV and PBEsol by 0.27 eV), and by 0.7 at most. In a change of those from one species or surface to another it missed by 0.29 eV, or 23% of the changes' mean size. That met our own marks. It had no case like this one, with such a species on this sort of substrate, so these values' errors may be larger. A transition metal's own line in a compound is less sure: r²SCAN missed 6 measured shifts of Ti, Cr, Fe and Co between gases by 0.45 eV on average, or 18% (HSE06 by 0.30 eV). The scale of Mo is set in a metallic crystal, and carries over to other materials less well. On such scales r²SCAN's binding energies of gases were off from measurements by -0.1 to +0.1 eV for Sn, -1.2 to -0.3 eV for Ti, -1.1 to -0.3 eV for Cr, +0.3 to +0.4 eV for Fe and +0.2 to +0.9 eV for Co (at most 0.3%), and no other element was tested. A distance between such a line and another element's has that error too, and shifts between like compounds should be surer. On the molecules by which we chose the PAW files, r²SCAN's shifts differed on average from those of all-electron PySCF, whose whole core relaxes, by 0.17 eV for Mo (3%; 4 molecules; 0.04 eV in the final-state part alone), 0.09 eV for Cl (3%; 7 molecules; 0.03 eV in the final-state part alone), 0.03 eV for O (2%; 8 molecules; 0.05 eV in the final-state part alone) and 0.07 eV for W (1%; 4 molecules; 0.03 eV in the final-state part alone). In tests on Al, Cu or Ru, a line moved by 0.02 eV on average and 0.07 at most with the holes twice as far apart, at the same coverage (6 holes, in PBEsol); by 0.01 eV on average and 0.02 at most with a finer k-mesh (6 holes, in PBEsol); by 0.04 eV on average and 0.14 at most with a cutoff of 600 eV and exact projectors (6 holes, in r²SCAN). At the top of a tall species the holes' distance moved one by 0.11 eV. No thicker slab of a metal was tested. No shift of a surface species from a free molecule was checked against measurements, and such a one also has the error of the face's vacuum level. The lines are for this coverage, and include the field of the species in the other cells. In three PBEsol tests outside metals, a quarter of the coverage moved a line by 0.14 to 0.37 eV, or 14 to 27% of the species' change to the vacuum level. A line also depends on its structure: bonds 0.02 Å shorter moved one molecule's Hf 4f by 0.22 eV.", "not_calculated": "The lines of 2 further sorts of atom in or beside the species.", "substrate": {"about": "Its own lines are of a hole in a supercell of 64 atoms of the bulk crystal, at the slab's calculated lattice. The scales' crystals have lattices of their own, so even a pure metal's line can differ a little from the one that sets its scale.", "binding_energy_eV": {"W 4f7/2": {"r²SCAN": 31.39, "RPBE": 31.39, "PBEsol": 31.39}}, "clean_face's_work_function_eV": {"r²SCAN": 5.08, "RPBE": 4.87, "PBEsol": 5.15}, "work_function_with_the_species_in_r²SCAN_eV": 5.3}, "lines": [{"line": "Mo 3d5/2", "atom": "Mo1", "which_is": "Mo in ClMoO2, bonded to 2 O and Cl, and to 2 W of the surface", "atoms_like_it_with_itself": 1, "bond_lengths_ang": {"O": [1.72, 2.06], "Cl": [2.26], "surface W": [2.55, 2.86]}, "height_over_the_clean_face's_outermost_heavy_atom_ang": 1.1, "binding_energy_eV": {"r²SCAN": 229.01, "RPBE": 228.86, "PBEsol": 228.85}, "shifts": [{"from": "free MoO2Cl2's Mo bonded to 2 O and 2 Cl", "eV": {"r²SCAN": -5.52, "RPBE": -5.42, "PBEsol": -5.14}, "initial-state_part_in_r²SCAN_eV": -1.56, "final-state_part_in_r²SCAN_eV": -3.96}], "in_r²SCAN": {"bader_charge_without_and_with_the_hole_e": [1.6, 1.22], "species'_gain_of_bader_electrons_with_the_hole": 1.18, "correction_for_the_hole's_images_already_included_eV": 0.0}}, {"line": "Cl 2p3/2", "atom": "Cl2", "which_is": "Cl, bonded to 3 W of the surface", "atoms_like_it_with_itself": 1, "bond_lengths_ang": {"surface W": [2.44, 2.57, 2.73]}, "height_over_the_clean_face's_outermost_heavy_atom_ang": 0.9, "binding_energy_eV": {"r²SCAN": 199.16, "RPBE": 199.23, "PBEsol": 199.27}, "shifts": [{"from": "free MoO2Cl2's Cl bonded to Mo", "eV": {"r²SCAN": -2.3, "RPBE": -2.32, "PBEsol": -2.15}, "initial-state_part_in_r²SCAN_eV": 0.48, "final-state_part_in_r²SCAN_eV": -2.78}], "in_r²SCAN": {"bader_charge_without_and_with_the_hole_e": [-0.53, -0.03], "species'_gain_of_bader_electrons_with_the_hole": 0.58, "correction_for_the_hole's_images_already_included_eV": 0.0}}, {"line": "O 1s", "atom": "O3", "which_is": "O in ClMoO2, bonded to Mo, and to 3 W of the surface", "atoms_like_it_with_itself": 1, "bond_lengths_ang": {"Mo": [2.06], "surface W": [2.07, 2.19, 2.44]}, "height_over_the_clean_face's_outermost_heavy_atom_ang": 0.3, "binding_energy_eV": {"r²SCAN": 530.72, "RPBE": 530.8, "PBEsol": 531.02}, "shifts": [{"from": "free MoO2Cl2's O bonded to Mo", "eV": {"r²SCAN": -2.59, "RPBE": -2.57, "PBEsol": -2.3}, "initial-state_part_in_r²SCAN_eV": 0.18, "final-state_part_in_r²SCAN_eV": -2.77}], "in_r²SCAN": {"bader_charge_without_and_with_the_hole_e": [-1.14, -0.78], "species'_gain_of_bader_electrons_with_the_hole": 0.71, "correction_for_the_hole's_images_already_included_eV": 0.0}}, {"line": "O 1s", "atom": "O4", "which_is": "O in ClMoO2, bonded to Mo, and to W of the surface", "atoms_like_it_with_itself": 1, "bond_lengths_ang": {"Mo": [1.72], "surface W": [2.23]}, "height_over_the_clean_face's_outermost_heavy_atom_ang": 1.2, "binding_energy_eV": {"r²SCAN": 530.38, "RPBE": 530.42, "PBEsol": 530.62}, "shifts": [{"from": "free MoO2Cl2's O bonded to Mo", "eV": {"r²SCAN": -2.93, "RPBE": -2.95, "PBEsol": -2.7}, "initial-state_part_in_r²SCAN_eV": 0.06, "final-state_part_in_r²SCAN_eV": -2.99}], "in_r²SCAN": {"bader_charge_without_and_with_the_hole_e": [-0.87, -0.63], "species'_gain_of_bader_electrons_with_the_hole": 0.88, "correction_for_the_hole's_images_already_included_eV": 0.0}}, {"line": "Cl 2p3/2", "atom": "Cl5", "which_is": "Cl in ClMoO2, bonded to Mo", "atoms_like_it_with_itself": 1, "bond_lengths_ang": {"Mo": [2.26]}, "height_over_the_clean_face's_outermost_heavy_atom_ang": 2.9, "binding_energy_eV": {"r²SCAN": 198.38, "RPBE": 198.45, "PBEsol": 198.46}, "shifts": [{"from": "free MoO2Cl2's Cl bonded to Mo", "eV": {"r²SCAN": -3.08, "RPBE": -3.1, "PBEsol": -2.96}, "initial-state_part_in_r²SCAN_eV": -0.75, "final-state_part_in_r²SCAN_eV": -2.33}], "in_r²SCAN": {"bader_charge_without_and_with_the_hole_e": [-0.49, 0.04], "species'_gain_of_bader_electrons_with_the_hole": 0.75, "correction_for_the_hole's_images_already_included_eV": -0.08}}, {"line": "W 4f7/2", "atom": "W6", "which_is": "surface W bonded to O and 10 W, and to Cl and Mo of the species", "atoms_like_it_with_itself": 1, "bond_lengths_ang": {"O": [2.08], "W": "2.63 to 3.31", "species Cl": [2.73], "species Mo": [2.86]}, "height_over_the_clean_face's_outermost_heavy_atom_ang": -1.0, "binding_energy_eV": {"r²SCAN": 31.63, "RPBE": 31.61, "PBEsol": 31.61}, "shifts": [{"from": "the substrate's own line", "eV": {"r²SCAN": 0.24, "RPBE": 0.22, "PBEsol": 0.22}, "initial-state_part_in_r²SCAN_eV": 0.35, "final-state_part_in_r²SCAN_eV": -0.11}], "in_r²SCAN": {"bader_charge_without_and_with_the_hole_e": [0.55, -0.02], "correction_for_the_hole's_images_already_included_eV": 0.0}}, {"line": "W 4f7/2", "atom": "W7", "which_is": "surface W bonded to O and 10 W, and to O and Mo of the species", "atoms_like_it_with_itself": 1, "bond_lengths_ang": {"O": [2.14], "W": "2.63 to 3.14", "species O": [2.07], "species Mo": [2.55]}, "height_over_the_clean_face's_outermost_heavy_atom_ang": -1.2, "binding_energy_eV": {"r²SCAN": 31.49, "RPBE": 31.48, "PBEsol": 31.48}, "shifts": [{"from": "the substrate's own line", "eV": {"r²SCAN": 0.1, "RPBE": 0.09, "PBEsol": 0.08}, "initial-state_part_in_r²SCAN_eV": 0.09, "final-state_part_in_r²SCAN_eV": 0.01}], "in_r²SCAN": {"bader_charge_without_and_with_the_hole_e": [0.58, 0.0], "correction_for_the_hole's_images_already_included_eV": 0.0}}, {"line": "W 4f7/2", "atom": "W8", "which_is": "surface W bonded to 2 O and 10 W, and to Cl of the species", "atoms_like_it_with_itself": 1, "bond_lengths_ang": {"O": [2.05, 2.1], "W": "2.70 to 3.23", "species Cl": [2.57]}, "height_over_the_clean_face's_outermost_heavy_atom_ang": -1.1, "binding_energy_eV": {"r²SCAN": 31.94, "RPBE": 31.9, "PBEsol": 31.9}, "shifts": [{"from": "the substrate's own line", "eV": {"r²SCAN": 0.55, "RPBE": 0.51, "PBEsol": 0.5}, "initial-state_part_in_r²SCAN_eV": 0.63, "final-state_part_in_r²SCAN_eV": -0.08}], "in_r²SCAN": {"bader_charge_without_and_with_the_hole_e": [0.76, 0.21], "correction_for_the_hole's_images_already_included_eV": 0.0}}, {"line": "W 4f7/2", "atom": "W9", "which_is": "surface W bonded to 2 O and 10 W, and to O of the species", "atoms_like_it_with_itself": 2, "bond_lengths_ang": {"O": [2.03, 2.09], "W": "2.70 to 3.18", "species O": [2.19]}, "height_over_the_clean_face's_outermost_heavy_atom_ang": -1.1, "binding_energy_eV": {"r²SCAN": 31.95, "RPBE": 31.91, "PBEsol": 31.9}, "shifts": [{"from": "the substrate's own line", "eV": {"r²SCAN": 0.56, "RPBE": 0.52, "PBEsol": 0.51}, "initial-state_part_in_r²SCAN_eV": 0.69, "final-state_part_in_r²SCAN_eV": -0.13}], "in_r²SCAN": {"bader_charge_without_and_with_the_hole_e": [0.88, 0.33], "correction_for_the_hole's_images_already_included_eV": 0.0}}], "agreement_of_the_functionals": {"shifts_whose_sign_they_agree_on": 8, "shifts_whose_sign_they_disagree_on": 0, "other_shifts_within_0.1_eV_of_zero_in_one_or_more": 1, "their_mean_span": "0.15 eV, or 8% of the shifts' mean size"}, "clean_face's_top_atoms'_binding_energies_in_r²SCAN_eV": ["O bonded to 3 W, 0.0 Å deep: 530.49", "W bonded to 2 O and 10 W, 1.1 Å deep: 31.77", "W bonded to O and 10 W, 1.2 Å deep: 31.50", "W bonded to 14 W, 3.4 Å deep: 31.40"], "structure": {"about": "In Å, with z along the outward normal. The atoms with lines are numbered, and the rest of the species and the slab's nearest atoms follow.", "cell_ang": [[10.951, 0.0, 0.0], [-3.65, 10.325, 0.0], [0.0, 0.0, 21.0]], "atoms": ["Mo1 0.00 0.00 0.00", "Cl2 0.88 -3.48 -0.25", "O3 -0.95 1.64 -0.81", "O4 -1.14 -1.29 0.08", "Cl5 1.41 0.12 1.76", "W6 1.15 -1.51 -2.13", "W7 0.26 0.96 -2.35", "W8 -0.61 -4.21 -2.21", "W9 -2.45 0.95 -2.25", "O -3.84 1.89 -1.11", "O -2.12 -3.39 -1.08", "O 2.75 -0.72 -1.06", "O -3.10 -0.69 -1.13", "O -1.11 -5.92 -1.10", "O 1.75 1.83 -1.09", "W -1.52 -1.62 -2.09", "W 2.09 -4.23 -2.24", "W -0.73 3.60 -2.25", "W -0.62 -0.38 -4.49", "W 1.24 2.24 -4.50", "W -3.36 3.52 -2.26", "W 0.30 -2.93 -4.45", "W -1.52 2.23 -4.50", "W -3.34 -0.37 -4.49", "W -1.52 -5.52 -4.48", "W 2.13 -0.35 -4.46", "W -5.24 1.04 -2.33", "W -3.43 -4.14 -2.34", "W 3.09 0.90 -2.28", "O 3.59 -3.34 -1.11", "W 4.00 -1.69 -2.28", "W 2.15 3.45 -2.29", "W -4.25 2.22 -4.48"]}, "run_times": ["the ground state of a slab in VASP, in PBEsol and then RPBE and then r²SCAN (77 atoms): 4,464 s on 16 vCPUs (AMD EPYC).", "a core hole of a slab in VASP, in PBEsol and then RPBE and then r²SCAN, 9 runs (77 atoms): 4,272 to 7,571 s each on 16 vCPUs (AMD EPYC, Intel Xeon)."]}